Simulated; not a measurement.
{"material": "amorphous SiO₂/largely crystalline HfO₂ with an oxide layer of 75% Nd and 25% Sr", "family": "dipole layers between amorphous silica and largely crystalline hafnia", "design": {"dopant": "Nd", "codopant": "Sr", "share": 25}, "added_cations_1e14_per_cm2": {"Nd": 5.44, "Sr": 1.81}, "method": "Learned potentials made this structure. NEP89 quenched the two films, and PET-MAD relaxed them, and then, with every mass set to 25 u, melted the middle of the stack at 5000 K, held it at 3200 K for 4.5 ps, cooled it to 1400 K in 9 ps and then to 100 K, and relaxed it. r²SCAN in our DFT code at 500 eV (PAW, Γ point, dipole correction) then relaxed it for up to 12 steps, towards 0.12 eV/Å. Atoms tagged 0 stayed where the potentials put them, and those tagged 2 moved as one body. The undoped stacks' and crystalline oxides' values were calculated beforehand in our DFT code, with the same PAW files. A threshold shift is the vacuum step of a blank, which is the same stack with a layer of HfO₂, less this stack's. The learned potential is poor for open 4f shells, so it melted La in place of Nd, and only the DFT relaxation tells the two apart. There Nd is trivalent, with its 4f electrons held in the core, so their levels are left out of the gap.", "check_against_measurements": "This method missed its check: for six elements, differences between mean shifts were 0.32 V off, where 0.25 was allowed and predicting no change gives 0.44. That supports a large change's direction, and not its size. The other quantities are unchecked. No measured shift was compared for Nd. Measured with Sr alone, in other stacks: the most negative of five caps of unknown dose (Kirsch et al., Applied Physics Letters, 2008), whose shifts were 0.25 to 0.6 V in size (Sivasubramani et al., VLSI Symposium 2007).", "limits": "There is no silicon channel, gate metal or fixed charge, and the layer was put at the interface by hand. The potentials have no explicit long-range electrostatics. PET-MAD's energies favour large dipoles more than r²SCAN's do, so it probably exaggerates differences between layers. The slab's free faces can set its gap. The melt's height is fixed by an assumed volume for each oxide, which the added thickness mostly repeats.", "note": "This is one small glass. Its step scatters from glass to glass by 0.6 to 1.2 V, depending on the layer, so only the mean of many is a prediction. A state's shares are as our DFT code divides it among the atoms, and another division would give other shares.", "caution": "Some of these results are doubtful; see the notes after them.", "zero_of_the_shifts": "The blank only adds HfO₂ to HfO₂, which should shift nothing, yet its vacuum step lies 0.26 ± 0.05 V from that of the stack with no layer, for an unknown cause. So the zero of these shifts is unsure by about that much, and those from the blank were mostly more negative than the measured ones.", "threshold_shift_of_all_cells_V": {"mean": -0.916, "standard_error": 0.079, "cells": 127, "mean_from_the_stack_with_no_layer": -0.652}, "r2SCAN": {"vacuum_step_hafnia_less_silica_eV": -0.462, "slab_gap_eV": 4.168, "highest_filled_state_shares": {"O": 0.94, "Si": 0.0, "Hf": 0.04, "Nd": 0.02, "Sr": 0.0}, "lowest_empty_state_shares": {"O": 0.41, "Si": 0.0, "Hf": 0.58, "Nd": 0.01, "Sr": 0.0}, "threshold_shift_V": -1.146, "largest_force_left_eV_per_angstrom": 0.095, "dopants": {"Nd": {"effective_coordination_number": 5.53, "oxygen_bond_angstrom": 2.378, "share_of_its_oxygens_on_Si": 0.46, "share_of_its_oxygens_on_Hf": 0.57}, "Sr": {"effective_coordination_number": 5.19, "oxygen_bond_angstrom": 2.489, "share_of_its_oxygens_on_Si": 0.6, "share_of_its_oxygens_on_Hf": 0.3}}, "Si_O_Si_bridges": 42, "oxygens_on_one_Si": 12, "O_O_bonds": 0}, "structure_from_the_learned_potentials": {"cell_angstrom": [10.5, 10.5, 29.0], "elements": "O O O Si O Si O Si O O O Si Si O Si O Si O O Si O O O Si Si O O O Si Si O Si O Si O Si O Si O Si O O Si O Si O O O O Si O O O O O O O O O O Si O Si O Si O O O O O Si O Hf Hf O Hf O O O O O O Hf O Hf Hf O Hf O Hf O O O O O Hf Hf Hf O O Hf O Hf O O O O Hf Hf O O O Hf O O O Hf O O Hf O O O Hf O O O O O O Hf O Hf O O O Hf O O Hf O O Hf O Nd O Nd O O Nd O O O Sr O O O Sr O Nd Nd O Nd", "tags": "1110100110100011111010010000001110010101011001001011010100111100100011102221121221221211112211121112121211212121221211222122212121112122121212211111111111111111111", "positions_angstrom": [[2.519, 6.004, 9.778], [2.309, 0.302, 12.338], [4.814, 0.186, 9.705], [3.048, 6.274, 8.303], [5.749, 5.772, 9.711], [3.704, 4.766, 5.838], [3.866, 1.414, 7.348], [5.32, 9.487, 10.691], [9.846, 6.822, 11.027], [5.513, 8.206, 5.223], [6.404, 5.526, 12.303], [8.765, 9.824, 6.156], [5.03, 0.634, 8.165], [2.208, 0.648, 5.399], [2.433, 9.562, 11.315], [6.406, 9.994, 11.776], [5.63, 7.162, 8.864], [9.002, 9.171, 11.914], [0.309, 2.677, 11.224], [8.962, 6.721, 6.347], [6.998, 7.908, 13.25], [8.94, 5.704, 7.627], [10.147, 10.12, 5.312], [3.948, 2.889, 15.566], [7.987, 1.631, 8.142], [7.657, 6.452, 5.376], [0.04, 3.918, 8.784], [5.44, 9.821, 7.274], [5.764, 9.775, 5.667], [8.961, 4.293, 8.423], [3.956, 8.943, 11.44], [7.574, 9.331, 12.753], [0.664, 1.352, 8.964], [3.611, 1.467, 5.748], [2.461, 5.691, 5.235], [6.882, 6.322, 13.683], [8.666, 0.412, 7.346], [7.807, 2.967, 10.744], [1.766, 6.825, 7.482], [0.887, 10.239, 8.944], [6.324, 6.992, 7.421], [6.21, 3.311, 10.801], [2.633, 4.769, 10.754], [6.371, 1.542, 8.215], [6.106, 6.777, 5.815], [1.182, 8.588, 11.736], [8.414, 3.063, 7.493], [5.112, 5.533, 5.412], [2.251, 9.962, 9.762], [1.471, 6.856, 5.873], [6.118, 8.356, 9.832], [10.252, 9.33, 9.691], [4.819, 0.511, 5.071], [8.336, 2.862, 12.248], [8.879, 8.308, 6.752], [1.745, 4.889, 12.057], [3.632, 4.993, 7.458], [3.628, 3.132, 5.426], [5.518, 3.069, 15.756], [8.319, 4.329, 9.926], [10.172, 8.36, 11.046], [8.338, 5.712, 14.035], [1.202, 9.896, 5.818], [1.726, 8.403, 5.338], [5.677, 4.842, 11.044], [1.096, 9.805, 7.422], [4.09, 7.516, 8.502], [7.354, 10.024, 5.339], [4.12, 4.549, 11.372], [2.344, 3.362, 9.926], [0.791, 2.797, 9.707], [10.402, 6.494, 5.605], [4.069, 9.452, 23.495], [9.326, 9.447, 23.507], [5.216, 0.699, 23.929], [4.93, 9.567, 19.757], [0.65, 1.342, 17.643], [0.289, 2.447, 22.11], [0.185, 6.834, 17.596], [5.541, 5.951, 22.11], [5.212, 4.202, 23.924], [0.432, 4.167, 16.95], [4.065, 5.948, 23.494], [8.072, 2.447, 21.924], [1.603, 4.53, 15.293], [1.407, 0.699, 22.392], [5.947, 4.247, 20.288], [9.254, 5.864, 16.068], [2.951, 3.217, 16.82], [9.895, 6.072, 19.271], [0.292, 9.449, 22.112], [8.067, 5.951, 21.923], [0.998, 8.801, 19.275], [8.461, 5.536, 18.091], [3.554, 3.948, 19.555], [1.401, 7.698, 22.388], [2.216, 7.68, 17.561], [4.739, 2.432, 20.075], [5.506, 7.712, 20.337], [2.775, 0.704, 23.867], [9.864, 9.491, 20.179], [10.469, 7.693, 23.922], [2.139, 4.577, 18.292], [5.211, 7.699, 23.925], [0.314, 5.905, 14.718], [2.773, 6.386, 19.151], [8.03, 0.699, 23.885], [4.614, 5.893, 19.987], [4.066, 2.448, 23.496], [3.45, 9.006, 18.585], [2.814, 5.946, 21.905], [8.28, 7.599, 16.116], [1.403, 4.197, 22.389], [2.82, 9.46, 21.907], [8.368, 2.614, 18.734], [5.547, 9.452, 22.115], [9.639, 2.581, 17.272], [8.266, 1.159, 16.546], [2.772, 4.2, 23.863], [9.323, 2.445, 23.506], [0.286, 5.946, 22.106], [0.786, 3.114, 14.045], [8.026, 7.7, 23.88], [6.657, 4.2, 22.406], [10.468, 4.196, 23.924], [8.487, 3.882, 16.03], [2.819, 2.447, 21.906], [6.058, 9.724, 18.109], [2.772, 7.701, 23.857], [0.677, 4.587, 19.708], [7.248, 0.892, 18.415], [3.591, 0.801, 19.661], [9.321, 5.945, 23.506], [6.263, 0.696, 20.322], [8.025, 4.198, 23.88], [8.075, 9.457, 21.924], [1.858, 0.091, 18.71], [10.473, 0.696, 23.927], [5.33, 6.061, 18.152], [6.661, 0.7, 22.409], [0.79, 0.582, 20.33], [5.546, 2.449, 22.116], [6.656, 7.7, 22.407], [9.445, 7.598, 20.38], [2.489, 9.872, 14.816], [3.572, 1.48, 14.813], [9.539, 9.598, 16.216], [0.333, 10.208, 14.528], [3.543, 8.168, 16.011], [2.599, 2.593, 12.731], [7.904, 10.4, 13.896], [5.638, 2.194, 18.337], [3.404, 4.002, 14.44], [10.016, 0.896, 12.675], [2.48, 5.811, 16.681], [8.302, 1.728, 9.774], [5.925, 6.174, 14.943], [7.31, 2.273, 14.481], [1.405, 9.456, 16.88], [5.723, 7.739, 16.592], [6.58, 4.189, 17.62], [8.778, 10.112, 18.702], [9.953, 4.952, 12.442]]}, "structure_after_r2SCAN": {"cell_angstrom": [10.5, 10.5, 29.0], "elements": "O O O Si O Si O Si O O O Si Si O Si O Si O O Si O O O Si Si O O O Si Si O Si O Si O Si O Si O Si O O Si O Si O O O O Si O O O O O O O O O O Si O Si O Si O O O O O Si O Hf Hf O Hf O O O O O O Hf O Hf Hf O Hf O Hf O O O O O Hf Hf Hf O O Hf O Hf O O O O Hf Hf O O O Hf O O O Hf O O Hf O O O Hf O O O O O O Hf O Hf O O O Hf O O Hf O O Hf O Nd O Nd O O Nd O O O Sr O O O Sr O Nd Nd O Nd", "tags": "1110100110100011111010010000001110010101011001001011010100111100100011102221121221221211112211121112121211212121221211222122212121112122121212211111111111111111111", "positions_angstrom": [[2.512, 5.969, 9.765], [2.32, 0.245, 12.375], [4.789, 0.165, 9.684], [3.048, 6.274, 8.303], [5.68, 5.721, 9.658], [3.704, 4.766, 5.838], [3.866, 1.414, 7.348], [5.287, 9.461, 10.668], [9.811, 6.777, 11.006], [5.513, 8.206, 5.223], [6.298, 5.482, 12.234], [8.765, 9.824, 6.156], [5.03, 0.634, 8.165], [2.208, 0.648, 5.399], [2.404, 9.536, 11.315], [6.362, 10.023, 11.734], [5.622, 7.14, 8.864], [8.943, 9.137, 11.856], [0.268, 2.634, 11.199], [8.962, 6.721, 6.347], [6.884, 7.884, 13.104], [8.94, 5.704, 7.627], [10.147, 10.12, 5.312], [3.815, 2.9, 15.458], [7.987, 1.631, 8.142], [7.657, 6.452, 5.376], [0.04, 3.918, 8.784], [5.44, 9.821, 7.274], [5.764, 9.775, 5.667], [8.961, 4.293, 8.423], [3.922, 8.893, 11.382], [7.515, 9.304, 12.689], [0.595, 1.336, 8.922], [3.611, 1.467, 5.748], [2.461, 5.691, 5.235], [6.782, 6.315, 13.576], [8.666, 0.412, 7.346], [7.77, 2.971, 10.711], [1.766, 6.825, 7.482], [0.852, 10.227, 8.944], [6.324, 6.992, 7.421], [6.171, 3.275, 10.718], [2.577, 4.724, 10.733], [6.371, 1.542, 8.215], [6.106, 6.777, 5.815], [1.144, 8.563, 11.691], [8.414, 3.063, 7.493], [5.112, 5.533, 5.412], [2.21, 10.011, 9.783], [1.471, 6.856, 5.873], [6.115, 8.328, 9.831], [10.225, 9.285, 9.654], [4.819, 0.511, 5.071], [8.285, 2.902, 12.219], [8.879, 8.308, 6.752], [1.667, 4.847, 12.014], [3.632, 4.993, 7.458], [3.628, 3.132, 5.426], [5.374, 3.137, 15.67], [8.307, 4.333, 9.918], [10.132, 8.318, 11.021], [8.245, 5.714, 13.893], [1.202, 9.896, 5.818], [1.726, 8.403, 5.338], [5.596, 4.783, 10.984], [1.096, 9.805, 7.422], [4.09, 7.516, 8.502], [7.354, 10.024, 5.339], [4.056, 4.455, 11.337], [2.309, 3.304, 9.913], [0.757, 2.762, 9.685], [10.402, 6.494, 5.605], [3.749, 9.467, 23.323], [9.006, 9.462, 23.335], [4.896, 0.714, 23.757], [4.698, 9.572, 19.585], [0.399, 1.291, 17.48], [-0.031, 2.462, 21.938], [0.036, 6.791, 17.426], [5.221, 5.966, 21.938], [4.892, 4.217, 23.752], [0.25, 4.141, 16.795], [3.745, 5.963, 23.322], [7.752, 2.462, 21.752], [1.46, 4.49, 15.162], [1.087, 0.714, 22.22], [5.739, 4.248, 20.096], [9.088, 5.868, 15.912], [2.761, 3.207, 16.671], [9.7, 6.109, 19.107], [-0.028, 9.464, 21.94], [7.747, 5.966, 21.751], [0.708, 8.754, 19.168], [8.289, 5.543, 17.921], [3.351, 3.951, 19.379], [1.082, 7.713, 22.216], [2.06, 7.661, 17.385], [4.52, 2.426, 19.873], [5.3, 7.723, 20.16], [2.456, 0.719, 23.696], [9.56, 9.466, 20.016], [10.149, 7.708, 23.75], [1.923, 4.586, 18.152], [4.891, 7.714, 23.754], [0.167, 5.837, 14.548], [2.595, 6.377, 18.971], [7.71, 0.714, 23.714], [4.429, 5.892, 19.791], [3.746, 2.463, 23.325], [3.173, 8.989, 18.518], [2.494, 5.96, 21.734], [8.157, 7.637, 15.977], [1.083, 4.212, 22.218], [2.5, 9.475, 21.735], [8.124, 2.598, 18.562], [5.227, 9.467, 21.943], [9.431, 2.581, 17.13], [8.082, 1.147, 16.379], [2.452, 4.215, 23.691], [9.004, 2.46, 23.335], [-0.033, 5.961, 21.935], [0.626, 3.045, 13.939], [7.706, 7.714, 23.708], [6.337, 4.214, 22.234], [10.148, 4.211, 23.753], [8.278, 3.882, 15.9], [2.499, 2.462, 21.734], [5.788, 9.717, 17.907], [2.452, 7.716, 23.686], [0.471, 4.606, 19.578], [7.014, 0.868, 18.212], [3.351, 0.808, 19.505], [9.001, 5.96, 23.334], [6.031, 0.696, 20.132], [7.706, 4.213, 23.708], [7.756, 9.472, 21.752], [1.6, 0.048, 18.603], [10.153, 0.711, 23.755], [5.192, 6.055, 17.977], [6.341, 0.715, 22.238], [0.488, 0.58, 20.161], [5.226, 2.464, 21.944], [6.336, 7.715, 22.235], [9.101, 7.592, 20.207], [2.362, 9.945, 14.798], [3.493, 1.471, 14.714], [9.372, 9.639, 16.08], [0.227, 10.192, 14.415], [3.438, 8.217, 15.916], [2.431, 2.555, 12.671], [7.835, 10.352, 13.855], [5.422, 2.189, 18.147], [3.261, 3.966, 14.298], [9.896, 0.882, 12.636], [2.311, 5.796, 16.509], [8.298, 1.727, 9.769], [5.84, 6.171, 14.845], [7.116, 2.274, 14.366], [1.201, 9.427, 16.771], [5.614, 7.71, 16.476], [6.434, 4.17, 17.517], [8.522, 10.062, 18.488], [9.881, 4.906, 12.391]]}, "notes_on_the_results": {"known_limit": "Where our DFT code holds a lanthanide's 4f shell in the core, it uses pslibrary's PAW files with an added f projector. That projector was set by agreement with VASP, so a repeat in VASP isn't wholly independent. "}, "run_times": ["melt and quench of 2 cells with the learned potential PET-MAD, 64 runs (163 atoms): 2,033 to 6,012 s each on 4 vCPUs (AMD EPYC, Intel Xeon).", "r²SCAN relaxation in our DFT code, 127 runs (163 atoms): 137 to 803 s each on 16 vCPUs (AMD EPYC, Intel Xeon).", "HSE06 single point in our DFT code, 4 runs (163 atoms): 498 to 912 s each on 16 vCPUs (AMD EPYC, Intel Xeon)."]}